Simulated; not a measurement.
{"formula": "Cu2ZrTe3", "space_group": "C2/m", "property": "surface energy and work function", "of": {"face": "(1 0 0)", "termination": "Cu, with Te at 0.61 Å beneath it as cut"}, "method": {"name": "r²SCAN+rVV10 on a slab", "program": "dft", "known_error": "In our r²SCAN tests, work functions were 0.2 eV too low on average and up to 0.7 (37 faces of 16 crystals), and five elements' mean surface energies within 21% of measurement; compounds' are untested."}, "notes": ["The surface stress is rough: in our test on one face of a metal, it went from 0.8 to 1.9 N/m with the mesh and the thickness.", "The cut breaks 6.8 Cu–Te (2.65 Å) and 3.4 Cu–Cu (2.70 Å) bonds per nm², for the two new faces together.", "The slab is bare and stoichiometric. A learned potential (PET-OMat) chose its cut and starting positions, from which r²SCAN+rVV10 relaxed it. A reconstruction may have been missed, and no other thickness was tried.", "The values leave out spin–orbit coupling.", "The remaining notes are on the crystal's structure and ground state.", "r²SCAN+rVV10 puts Cu's and Ag's filled d levels too high, so such a compound's gap is typically 0.6 to 1.1 eV too narrow, and can close."], "structure": {"cell": {"a": 20.375, "b": 4.062, "c": 7.289, "beta": 98.83}, "sites": [["Cu", "4i", 0.0487, 0, 0.1482], ["Cu", "4i", 0.2857, 0, 0.576], ["Zr", "4i", 0.3539, 0, 0.9493], ["Te", "4i", 0.079, 0, 0.8171], ["Te", "4i", 0.2499, 0, 0.2204], ["Te", "4i", 0.4154, 0, 0.6372]], "relaxed_in": "r²SCAN+rVV10", "starting_structure": "a calculated one from the Materials Project", "slab": {"atoms": 24, "thickness_A": 20.1, "surface_cell": {"a": 4.06, "b": 7.29, "gamma": 90.0}}}, "values": {"surface_energy_J_per_m2": 0.41, "work_function_eV": 4.5, "tensile_surface_stress_averaged_over_directions_N_per_m": -0.4, "outer_atoms_move_out_from_slab_middle_A": {"Cu": -0.37}}, "ground_state": {"method": "r²SCAN+rVV10", "program": "dft", "energy_above_hull_meV_per_atom": 0, "magnetic_order": "none"}, "run_times": {"this_property": ["The learned potential PET-OMat, first guess at the structure, which DFT may not use (12 atoms): 10 s on 4 vCPUs (Intel Xeon).", "The learned potential PET-OMat, screening and relaxations of candidate slabs, 3 runs (at most 112 atoms): from 44 s (1 face) to 5.2 min (15 faces) on 16 vCPUs, summing to 6.7 min.", "r²SCAN+rVV10 relaxation in a fixed cell, 3 runs (cell with vacuum): from 35 s (24 atoms, 45 k-points, 5 steps) to 2.0 min (72 atoms, 10 k-points, 6 steps) on 16 vCPUs (AMD EPYC), summing to 3.6 min.", "r²SCAN+rVV10 single point, 6 runs: from 56 s (12 atoms, 784 k-points) to 2.4 min (72 atoms, 24 k-points, cell with vacuum) on 16 vCPUs (AMD EPYC), summing to 8.0 min.", "r²SCAN+rVV10 single point with band energies, 2 runs (cell with vacuum): 75 s (24 atoms, 70 k-points, bands at 24 k-points) and 3.3 min (72 atoms, 24 k-points, bands at 11 k-points) on 16 vCPUs (AMD EPYC).", "Together these used 6.1 vCPU-hours.", "These runs were for 3 cuts of its faces together."]}}